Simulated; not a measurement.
{"what": "Modifying a surface, as before an etch: added H, on bare Ag(100)", "coverage": "32 H atoms in the cell, which is 24.1 per nm², or 2 for each (1×1) cell of the unreconstructed face", "series": "The coverage changes, through 1, 4, 8, 12, 16, 24 and 32 in the cell.", "method": "Plane-wave PAW DFT in our DFT code, with a smooth cutoff centred on 570 eV, a Γ-centred 3×3 mesh, a dipole correction, and Gaussian smearing of 0.2 eV, extrapolated to zero. Slabs and gases were relaxed in r²SCAN+rVV10. RPBE and rev-vdW-DF2 are single points on the r²SCAN+rVV10 structures and lattice, and of those only rev-vdW-DF2 has dispersion. The cell keeps the untreated lattice, so a modified layer can be strained. Energies have no zero-point, thermal or spin–orbit terms, and none is a barrier. Each slab's energy had a search for lower electronic states, spin-polarised ones included. Each gas is the lowest of a few shapes, in each functional's own lowest spin, which needn't be the measured ground state.", "starting_surface": "Ag₈₀, over 132.9 Å². The slab was cut from the bulk crystal, with 5 atomic layers. The lowest 2 are held at the bulk's places.", "search": "Basin hopping with short anneals, on the learned potentials PET-MAD-XS and PET-MAD-S (1.6), which have no spin, tried 29,097 structures, with the added atoms on the surface, in its bonds and beneath it. From the lowest, 400 more were tried on another learned potential. In at least one round the lowest there didn't count, as part of its layer had come off or stood too high. The lowest structures on like materials, at a lower coverage (repeated at other sites) and with other added elements were also tried here, first on a learned potential. The surface's own atoms could move, but none was added or lost. A structure didn't count if a molecule had come off (but for a hydride that hydrogen bonds hold), if two like added atoms had bonded, if one lay among the held atoms, or if it stood over 6 Å above the starting top. DFT calculated 20 of them and relaxed 7, with PET-MAD-S choosing the optimiser's steps. DFT ranked them without spin, apart from the few that had a search for lower states. The lowest in this cell needn't be the real surface's form, nor one that it can reach.", "known_errors": "This kind's check against measurements passed for structures, and missed for energies and levels. In r²SCAN+rVV10, 25 bond lengths of adatoms on metals, Si and Ge were off by a mean 1.3% (0.03 Å), and the commonest site was right in all 30 layers, though for I on Ni(100) the lowest structure was a rebuilt one, and not the measured overlayer. It overbound H, O, Cl and I on metals by a mean 12% of the bond to the free atom (0.41 eV in 14 cases, against a mark of 8%), and by 28% in the four with a halogen. On those 14, rev-vdW-DF2 erred by 12% and RPBE by 5%. They take the lowest calculated coverage, which can be below the measured one. In r²SCAN+rVV10, eight changes of a work function, ionisation energy or electron affinity were off by a mean 38% (0.51 eV, against a mark of 25%), and 11 of 12 measured signs were right. The largest error was 87% (2.6 eV), for O on diamond, where the search found a rebuilt layer that the real surface needn't have. Against nine measured enthalpies of reactions among main-group gases, the bare electronic energies were off by a mean 2% (0.16 eV) in r²SCAN+rVV10, 8% in RPBE, 5% in rev-vdW-DF2 and 2% in HSE06. Against four of tungsten's fluorides, which also lack spin–orbit coupling, r²SCAN+rVV10 overbound by a mean 7% (0.9 eV). Removal energies haven't been checked against measurements, and aren't etch rates. They can jump by several eV between coverages, with how well the hole heals. Of about 1,600 whose remaining atoms another calculation also reached, a fifth were over 10% lower with the rest in its lowest known form. RPBE's removal energies can be far below the others'. In one test each on Si, TiN and HfO₂, relaxing the slabs in RPBE at its own volume raised them by 1, 5 and 19% (up to 0.65 eV), which closed under a fifth of that difference. A second search, twice as hard and from another seed, ended over 0.05 eV a cell above or below the first in 3 of 78 plain overlayers, and in 33 of 76 rebuilt layers. Those 33 differed by a median 3% of the mean reaction energy (0.04 eV), and four by over 10%. On the same structures and one k-point, VASP differed from our DFT code by a mean 0.7% in both 173 reaction energies (0.01 eV) and 100 removal energies (0.03 eV). Lower structures can still have been missed. A rebuilt layer's shift of levels depends on the structure that its search ended in, which all the methods share. In 76 such layers a second search moved it by a mean 22% (0.24 eV) in r²SCAN+rVV10, and by up to 2 eV, with a change of sign. It moved 78 plain overlayers' shifts by a mean 4%, and seven of those by 0.05 to 0.5 eV.", "lowest_structure_in_r²SCAN+rVV10": "Back bonds broken in the cell: 44. Added atoms that lie beneath a neighbour: 12. Atoms other than H, N, O, S and halogens that lie over 1.2 Å from the starting places that they best match: 12 Ag (up to 2.0 Å). With so many moved, another matching of the atoms could give far fewer broken and new bonds. New bonds among the surface's own atoms: 16 Ag–Ag.", "reaction_energies_eV (negative is downhill)": [{"reaction": "1/2 H₂(g) → H(surface)", "mean_from_the_starting_surface": {"r²SCAN+rVV10": 0.31, "RPBE": 0.48, "rev-vdW-DF2": 0.38}, "methods_on_its_sign": "they agree", "mean_from_24_to_32_in_the_cell": {"r²SCAN+rVV10": 0.4, "RPBE": 0.53, "rev-vdW-DF2": 0.47}}, {"reaction": "H(g) → H(surface)", "mean_from_the_starting_surface": {"r²SCAN+rVV10": -2.03, "RPBE": -1.81, "rev-vdW-DF2": -2.05}, "methods_on_its_sign": "they agree"}], "taking_off_an_atom": {"about": "The energy to take one atom of the surface into the gas, alone or with ligands from within 5 Å. PET-MAD-S ranked up to 12 unlike atoms that have enough within that reach, mostly with only their own and the nearest others, and DFT relaxed what the easiest of those left behind. That had no further search, so each value is an upper bound on its reaction's energy in this cell. A lone atom was taken from a modified site. Bonds and moves are net changes, since a like atom can drop into the hole. Only these products were tried.", "from_this_surface": [{"leaves_as": "Ag(g)", "its_unpaired_electrons_in_r²SCAN+rVV10": 1, "energy_eV": {"r²SCAN+rVV10": 3.41, "RPBE": 1.91, "rev-vdW-DF2": 2.9}, "methods_on_the_sign": "they agree", "bonds_cut": {"Ag–Ag": 7, "Ag–H": 3}, "atoms_tried": 5, "largest_move_of_the_rest_Å": 0.2}, {"leaves_as": "AgH(g)", "its_unpaired_electrons_in_r²SCAN+rVV10": 0, "energy_eV": {"r²SCAN+rVV10": 3.05, "RPBE": 1.36, "rev-vdW-DF2": 2.43}, "methods_on_the_sign": "they agree", "bonds_cut": {"Ag–Ag": 7, "Ag–H": 5}, "net_bonds_gained_by_the_rest": {"Ag–Ag": 1}, "its_ligands": "It had 1 of its 1 ligand already.", "atoms_tried": 5, "largest_move_of_the_rest_Å": 1.38}], "from_the_starting_surface": [{"leaves_as": "Ag(g)", "its_unpaired_electrons_in_r²SCAN+rVV10": 1, "energy_eV": {"r²SCAN+rVV10": 3.69, "RPBE": 2.36, "rev-vdW-DF2": 3.23}, "methods_on_the_sign": "they agree", "bonds_cut": {"Ag–Ag": 8}, "atoms_tried": 1, "largest_move_of_the_rest_Å": 0.04}]}, "the_modified_layer": {"about": "All in r²SCAN+rVV10, as means over each group. For the surface's own atoms, two numbers are the values before and after the modification. Bonds are judged by distance. A back bond joins two of the starting surface's atoms, other than H and terminal groups, and counts as broken once it's 25% longer or another atom has gone into it. ICOHP (more negative for a stronger covalent bond, and not a bond energy) and the bond order ICOBI come from our DFT code's own, still provisional projection, and compare only between bonds of the same elements. Bader's charges are left out where their basins are in doubt. Löwdin's depend on the projection, and show only trends.", "added_atoms": [{"atoms": "12 H, bonded to 3 Ag", "height_over_those_Å": 0.77, "Bader_charge_e": -0.24, "Löwdin_charge_e": -0.39, "H–Ag": {"length_Å": 1.906, "range_Å": [1.86, 2.07], "ICOHP_eV": -1.21, "ICOBI": 0.18}}, {"atoms": "12 H, bonded to 4 Ag, with at least one of those over 0.6 Å above it", "height_over_those_Å": 0.14, "Bader_charge_e": -0.25, "Löwdin_charge_e": -0.41, "H–Ag": {"length_Å": 1.961, "range_Å": [1.87, 2.28], "ICOHP_eV": -1.04, "ICOBI": 0.13}}, {"atoms": "8 H, bonded to 4 Ag", "height_over_those_Å": 0.44, "Bader_charge_e": -0.26, "Löwdin_charge_e": -0.41, "H–Ag": {"length_Å": 2.0, "range_Å": [1.96, 2.06], "ICOHP_eV": -0.97, "ICOBI": 0.14}}], "lowest_and_highest_added_atom_over_the_starting_top_Å": [-2.68, 1.66], "mean_distance_to_the_nearest_like_added_atom_Å": {"H": 2.88}, "the_surface's_atoms": [{"atoms": "4 Ag, bonded to 1 H of the added atoms", "rise_Å": 0.04, "Bader_charge_e": [0.0, 0.06], "change_of_Löwdin_charge_e": 0.05, "back_bonds_an_atom": {"before": 12.0, "kept": 11.0, "broken": 1.0}, "kept_back_bonds": {"to": "Ag", "length_Å": [2.884, 2.973], "ICOHP_eV": [-0.61, -0.55], "ICOBI": [0.085, 0.08]}}, {"atoms": "4 Ag, bonded to 2 H of the added atoms", "rise_Å": 0.07, "Bader_charge_e": [0.0, 0.13], "change_of_Löwdin_charge_e": 0.21, "back_bonds_an_atom": {"before": 12.0, "kept": 10.0, "broken": 2.0}, "kept_back_bonds": {"to": "Ag", "length_Å": [2.884, 2.945], "ICOHP_eV": [-0.61, -0.55], "ICOBI": [0.084, 0.082]}}, {"atoms": "24 Ag, bonded to 3 H of the added atoms", "rise_Å": 0.54, "Bader_charge_e": [0.01, 0.22], "change_of_Löwdin_charge_e": 0.35, "back_bonds_an_atom": {"before": 10.7, "kept": 8.5, "broken": 2.2, "new": {"Ag": 1.0}}, "kept_back_bonds": {"to": "Ag", "length_Å": [2.875, 3.029], "ICOHP_eV": [-0.61, -0.4], "ICOBI": [0.09, 0.061]}}, {"atoms": "8 Ag, bonded to 4 H of the added atoms", "rise_Å": 0.79, "Bader_charge_e": [-0.02, 0.25], "change_of_Löwdin_charge_e": 0.44, "back_bonds_an_atom": {"before": 8.0, "kept": 6.0, "broken": 2.0, "new": {"Ag": 1.0}}, "kept_back_bonds": {"to": "Ag", "length_Å": [2.872, 2.95], "ICOHP_eV": [-0.67, -0.43], "ICOBI": [0.108, 0.07]}}], "broken_back_bonds_in_the_cell": 44}, "levels_eV": {"work_function_before_and_after": {"r²SCAN+rVV10": [4.28, 4.37], "RPBE": [4.05, 4.15], "rev-vdW-DF2": [4.53, 4.55]}, "its_change": {"r²SCAN+rVV10": 0.1, "RPBE": 0.1, "rev-vdW-DF2": 0.02}}, "other_structures": {"others_that_r²SCAN+rVV10_relaxed_to_within_0.01_to_0.2_eV_a_cell": 4, "some_with_other_sites_or_bonds (which needn't be the next lowest)": [{"r²SCAN+rVV10_energy_above_this_one_eV_a_cell": 0.12, "added_atoms": "12 H bonded to 4 Ag, with at least one of those over 0.6 Å above it; 11 H bonded to 3 Ag; 5 H bonded to 5 Ag, with at least one of those over 0.6 Å above it; 4 H bonded to 4 Ag. Broken bonds of the surface's own: 52. New ones: 21."}]}, "structure": {"about": "Relaxed in r²SCAN+rVV10, in Cartesian Å, and without its 32 deepest atoms.", "cell": [[11.53, 0.0, 0.0], [0.0, 11.53, 0.0], [0.0, 0.0, 28.0]], "added": ["H 5.76 8.52 11.78", "H 8.64 8.51 11.78", "H 2.87 8.52 11.78", "H 11.52 8.51 11.78", "H 1.44 0.17 11.72", "H 10.09 0.17 11.72", "H 7.21 0.17 11.72", "H 4.32 0.17 11.72", "H 11.53 3.32 11.58", "H 8.64 3.32 11.58", "H 2.88 3.32 11.58", "H 5.76 3.32 11.58", "H 4.31 5.98 10.29", "H 7.20 5.98 10.29", "H 10.08 5.98 10.29", "H 1.43 5.98 10.29", "H 4.32 9.64 9.20", "H 7.21 9.64 9.19", "H 10.09 9.64 9.19", "H 1.44 9.64 9.19", "H 11.53 1.10 9.16", "H 2.88 1.10 9.16", "H 8.64 1.10 9.16", "H 5.76 1.10 9.16", "H 4.33 4.00 8.17", "H 1.44 4.00 8.17", "H 10.09 4.00 8.17", "H 7.21 4.00 8.17", "H 5.76 7.12 7.45", "H 8.64 7.11 7.45", "H 2.88 7.11 7.45", "H 11.53 7.11 7.45"], "others": ["Ag 11.53 10.36 11.52", "Ag 8.65 10.35 11.52", "Ag 2.88 10.36 11.52", "Ag 5.76 10.36 11.52", "Ag 2.88 1.52 11.12", "Ag 11.53 1.52 11.12", "Ag 8.64 1.52 11.12", "Ag 5.76 1.52 11.12", "Ag 4.32 7.94 10.71", "Ag 7.20 7.94 10.71", "Ag 10.08 7.94 10.70", "Ag 1.43 7.94 10.70", "Ag 10.08 4.02 10.59", "Ag 7.20 4.02 10.58", "Ag 1.44 4.02 10.58", "Ag 4.32 4.02 10.58", "Ag 5.75 6.01 8.96", "Ag 2.87 6.01 8.96", "Ag 8.63 6.01 8.96", "Ag 11.52 6.01 8.96", "Ag 10.09 11.53 8.55", "Ag 4.32 0.00 8.54", "Ag 7.20 0.00 8.54", "Ag 1.44 11.53 8.54", "Ag 5.76 8.96 8.19", "Ag 8.65 8.96 8.19", "Ag 11.53 8.96 8.19", "Ag 2.88 8.96 8.19", "Ag 0.00 2.75 8.18", "Ag 8.65 2.75 8.18", "Ag 5.77 2.75 8.18", "Ag 2.88 2.75 8.18", "Ag 7.20 7.19 6.15", "Ag 4.32 7.19 6.15", "Ag 10.09 7.19 6.15", "Ag 1.44 7.19 6.15", "Ag 1.44 4.31 6.12", "Ag 4.33 4.31 6.12", "Ag 10.09 4.31 6.12", "Ag 7.21 4.31 6.12", "Ag 7.21 1.42 6.03", "Ag 4.33 1.42 6.03", "Ag 10.09 1.42 6.03", "Ag 1.44 1.42 6.03", "Ag 10.09 10.13 6.02", "Ag 1.44 10.13 6.02", "Ag 7.21 10.13 6.02", "Ag 4.32 10.13 6.02"]}, "second_search": {"method": "A random sample of series was searched again, twice as hard and from another seed, with the same DFT. The rest of this record is the first search's.", "lowest_structure_in_r²SCAN+rVV10": "Back bonds broken in the cell: 64. Added atoms that lie beneath a neighbour: 12. Atoms other than H, N, O, S and halogens that lie over 1.2 Å from the starting places that they best match: 8 Ag (up to 1.8 Å). With so many moved, another matching of the atoms could give far fewer broken and new bonds. New bonds among the surface's own atoms: 16 Ag–Ag.", "mean_energy_of 1/2 H₂(g) → H(surface), eV": {"r²SCAN+rVV10": 0.32, "RPBE": 0.48, "rev-vdW-DF2": 0.38}, "change_of_the_work_function_eV": {"r²SCAN+rVV10": 0.45, "RPBE": 0.4, "rev-vdW-DF2": 0.3}}, "run_times": ["r²SCAN+rVV10 relaxation of the starting surface in our DFT code, with other functionals' single points (80 atoms): 1,541 s on 16 vCPUs (AMD EPYC).", "r²SCAN+rVV10 relaxations of a gas in our DFT code, with other functionals' single points, 4 runs (1 to 2 atoms): 29 to 164 s each on 8 vCPUs (AMD EPYC).", "relaxations with the treatment undone, on the learned potential PET-MAD-S (1.6): 21 s on 32 vCPUs (AMD EPYC 9755).", "r²SCAN+rVV10 relaxations of the surfaces that products leave behind, in our DFT code, with other functionals' single points, 2 runs (79 to 111 atoms): 731 to 4,142 s each on 32 vCPUs (AMD EPYC, Intel Xeon 6975P-C).", "basin hopping on the learned potentials PET-MAD-XS and PET-MAD-S (1.6), 4 runs (112 atoms): 2,147 to 4,386 s each on 16 vCPUs (AMD EPYC, Intel Xeon).", "random changes to structures, with no calculation, 3 runs: 8 to 9 s each on 4 vCPUs (AMD EPYC).", "relaxations with a learned potential, and not DFT, 5 runs (112 atoms): 2 to 44 s each on one shared H100.", "r²SCAN+rVV10 relaxations of a coverage's candidates in our DFT code, with other functionals' single points, 2 runs (112 atoms): 4,309 to 6,696 s each on 32 vCPUs (AMD EPYC 9755, Intel Xeon 6975P-C)."]}